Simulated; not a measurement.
{"formula": "KCuMgCl5", "space_group": "C2/c", "property": "orbital make-up of the electronic states", "method": {"name": "r²SCAN+U+rVV10 (U = 3 eV on Cu), with Löwdin's projections of the states", "program": "our DFT code", "known_error": "In our tests on eleven compounds of Cr to Ni, VASP's U, which acts on other orbitals than our DFT code's, gave the d states 1 to 9 points more of the valence edge, in one made the lowest empty state another band's, and moved the d states' centre up by up to 0.4 eV and the anion's p down by up to 0.6 in the five where those were compared, while another choice of orbitals often changes a share by 10 to 60% of itself."}, "notes": ["Our DFT code projects the states on free atoms' orbitals, made orthogonal by Löwdin's method, and our own script averages over energy, so counts and shares are approximate.", "A shell's centre is the mean energy of the middle 80% of its filled states, over all its element's atoms, and its marks are the means around their 10% and 90% points. Its count includes its share of the bonds, so a formally empty shell has one too.", "Energies are from the valence-band top, and states are counted down to −12 eV, or −17 for K 3p and Cl 3p. A shell may have gaps between its marks, so its centre is a mean and needn't be a level. Weight in a distant band can pull a mark far out, and the centre too.", "The U lowers the filled states of the shell that it acts on and raises the empty ones, so these figures depend on its size.", "The shares of the highest filled and the lowest empty state are means over any states that are degenerate with them. Those within 0.3 eV can differ, since a flatter band nearby can outweigh that state.", "The rest of the states lies in shells that aren't named, such as most elements' outer s, or in no orbital, as between the atoms. Most metals' empty p shells aren't projected on, so their neighbours' counts and shares take in part of that weight.", "The remaining notes are on the crystal's structure and ground state.", "In our tests on five chlorides and bromides, the gap in r²SCAN with a U was up to 1.5 eV too narrow.", "r²SCAN+U+rVV10 can choose the wrong magnetic order, or give one to a crystal that really has none."], "caution": "The crystal's structure or ground state is in some doubt; see the notes after the results.", "structure": {"cell": {"a": 7.9, "b": 11.648, "c": 9.086, "beta": 111.08}, "sites": [["K", "4e", 0, 0.3335, 0.25], ["Cu", "4e", 0, 0.6758, 0.25], ["Mg", "4a", 0, 0, 0], ["Cl", "4e", 0, 0.0698, 0.25], ["Cl", "8f", 0.0846, 0.2044, 0.5942], ["Cl", "8f", 0.1668, 0.4456, 0.9401]], "relaxed_in": "r²SCAN+U+rVV10 (U = 3 eV on Cu)", "starting_structure": "a calculated one from the Alexandria database"}, "values": {"filled_shells": {"K 3p": {"electrons_per_atom": 6.0, "centre_eV": -11.11, "lower_mark_eV": -11.2, "upper_mark_eV": -11.1}, "Cu 3d": {"electrons_per_atom": 9.3, "centre_eV": -3.3, "lower_mark_eV": -4.6, "upper_mark_eV": -1.1}, "Cl 3p": {"electrons_per_atom": 5.7, "centre_eV": -1.49, "lower_mark_eV": -3.5, "upper_mark_eV": -0.3}}, "shares_within_0.3_eV_of_the_valence_band_top_percent": {"Cl 3p": 90, "Cu 3d": 9, "the rest": 1}, "shares_within_0.3_eV_of_the_conduction_band_bottom_percent": {"Cu 3d": 58, "Cl 3p": 39, "the rest": 3}, "shares_of_the_highest_filled_state_percent": {"Cl 3p": 91, "Cu 3d": 8, "the rest": 1}, "shares_of_the_lowest_empty_state_percent": {"Cu 3d": 61, "Cl 3p": 35, "the rest": 5}}, "ground_state": {"method": "r²SCAN+U+rVV10", "program": "our DFT code", "energy_above_hull_meV_per_atom": 67, "magnetic_order": "antiferromagnetic"}, "notes_on_the_results": {"notes": ["The highest energy at which K 3p holds most of the states is −11.02 eV, and the next band begins 5.75 eV above that.", "The remaining notes are on the crystal's structure and ground state.", "The electrons with a U may settle in several states, and this is the lowest that a search found in this cell."]}, "run_times": {"this_property": ["Our DFT code, r²SCAN+U+rVV10 single point with density of states (32 atoms, 36 k-points, 252-point k-mesh for the density of states, spin-polarised): 4.2 min on 16 vCPUs (Intel Xeon)."]}}